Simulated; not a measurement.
{"formula": "Ca2NiRh", "space_group": "R3m", "property": "plasma frequency and Fermi velocity", "method": {"name": "r²SCAN+rVV10", "program": "The DFT code and BoltzTraP2 26.3.1", "known_error": "In our tests on 28 metals, its plasma frequencies missed the measured ones by 13% in the median and were mostly too high, most of all in the magnets Fe and FeSn, at 1.7 and 2.6 times the measured."}, "notes": ["BoltzTraP2 interpolated the bands from 564 irreducible k-points. The sums over the Fermi surface are at 300 K, without spin–orbit coupling. The plasma frequency is Drude's, unscreened. All electrons are taken to have one mean free path λ, which isn't calculated. Correlations that make electrons heavier are left out.", "These are the figures of the magnetic order that is given, and can change much with that order."], "caution": "The crystal's structure or ground state is in some doubt; see the notes after the results.", "values": {"plasma_frequency_eV": 3.11, "rms_fermi_velocity_1e5_m_per_s": 3.23, "resistivity_times_mean_free_path_1e-16_ohm_m2": 20.7, "lowest_plasma_frequency_eV": 2.92, "highest_plasma_frequency_eV": 3.2, "resistivity_times_mean_free_path_along_best_axis_1e-16_ohm_m2": 17.3, "resistivity_times_mean_free_path_along_worst_axis_1e-16_ohm_m2": 33.9, "spin_polarisation_of_current_percent": 12}, "structure": {"cell": {"a": 4.085, "c": 21.912}, "sites": [["Ca", "3a", 0, 0, 0], ["Ca", "3a", 0, 0, 0.1657], ["Ni", "3a", 0, 0, 0.4159], ["Rh", "3a", 0, 0, 0.7498]], "relaxed_in": "r²SCAN+rVV10", "starting_structure": "a calculated one from the Alexandria database"}, "ground_state": {"method": "r²SCAN+rVV10", "program": "dft", "energy_above_hull_meV_per_atom": 85, "magnetic_order": "ferromagnetic", "kind_of_order_is_decided_in_this_method": false}, "notes_on_the_results": {"notes": ["The plasma frequency is 3.20 eV in the ab plane and 2.92 along c, with a root mean square of 3.11.", "The resistivity times λ is 17.3 × 10⁻¹⁶ Ω m² in the ab plane and 33.9 along c, with a harmonic mean of 20.7.", "The mean plasma frequency is 2.32 eV for the majority spin and 2.07 eV for the minority spin, which add in squares. In these sums the two spins have 0.19 and 0.75 states per eV and atom, with root-mean-square velocities of 5.43 and 2.39 × 10⁵ m/s. With one relaxation time, the current's spin polarisation is 12%, in favour of the majority spin.", "The remaining notes are on the crystal's structure and ground state.", "The magnetic order is undecided, since the lowest states are too close to rank with confidence. DFT often gives a metal weak moments that the real one lacks, so this one's may not be real."]}, "run_times": {"this_property": ["r²SCAN+rVV10 single point with band energies, 5 runs (4 atoms, 2,048 k-points, spin-polarised): from 25 s (bands at 213 k-points) to 30 s (bands at 320 k-points) on 16 vCPUs (AMD EPYC), summing to 2.3 min.", "BoltzTraP2, band interpolation and Boltzmann transport, 3 runs (4 atoms, 8 bands): from 6 s (98 irreducible k-points) to 14 s (564 irreducible k-points) on 4 vCPUs (AMD EPYC), summing to 27 s.", "Together these used 39 vCPU-minutes."]}}